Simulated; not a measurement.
{"formula": "Mg2HgZnS4", "space_group": "I-42m", "property": "band gap under pressure", "method": {"name": "r²SCAN, from cells of slightly less and more volume with the shape and atoms relaxed, at 0 K", "program": "dft", "known_error": "In our tests of r²SCAN on nine mostly stiff crystals without moments, the gap's dE/d ln V was on average 1.0 eV from the measured one and its dE/dP 7 meV per GPa, though a soft crystal's error per GPa can be many times that."}, "notes": ["The slopes leave out spin–orbit coupling, which can change them.", "The remaining notes are on the crystal's structure and ground state.", "The gap in r²SCAN is typically 20 to 30% too narrow, by our tests."], "values": {"gap_slope_with_pressure_meV_per_GPa": 50.9, "gap_slope_with_log_volume_eV": -3.23, "least_direct_gap_slope_with_log_volume_eV": -3.23, "hydrostatic_bulk_modulus_GPa": 63.5}, "structure": {"cell": {"a": 5.691, "c": 11.155}, "sites": [["Mg", "4d", 0, 0.5, 0.25], ["Hg", "2a", 0, 0, 0], ["Zn", "2b", 0, 0, 0.5], ["S", "8i", 0.2326, 0.2326, 0.374]], "relaxed_in": "r²SCAN", "starting_structure": "a calculated one from the Alexandria database"}, "ground_state": {"method": "r²SCAN", "program": "dft", "energy_above_hull_meV_per_atom": 29, "band_gap_eV": 2.18, "band_gap_with_spin_orbit_eV": 2.17, "magnetic_order": "none"}, "notes_on_the_results": {"notes": ["With 2% less and more volume (steps of 0.02 in ln V), and the shape and atoms relaxed, the pressure changes by +1.32 and −1.21 GPa, which is a bulk modulus of 63.5 GPa. Each 1% of volume changes a by 0.31% and c by 0.38%.", "The r²SCAN gap changes by +64 meV when squeezed and by −65 meV when stretched, so dE/d ln V is −3.23 eV and dE/dP is 50.9 meV per GPa.", "The gap stays direct, so the least direct gap has nearly the same slope."]}, "run_times": {"this_property": ["r²SCAN relaxation in a fixed cell, 5 runs (8 atoms, 200 k-points): from 12 s (1 step) to 15 s (2 steps) on 4 vCPUs (AMD EPYC), summing to 67 s.", "r²SCAN single point with band energies, 3 runs (8 atoms, 75 k-points, bands at 37 k-points): 10 to 11 s each on 4 vCPUs (AMD EPYC), summing to 31 s.", "Together these used 6.5 vCPU-minutes."]}}